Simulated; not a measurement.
{"formula": "MgHgSnS4", "space_group": "Imma", "property": "Bader charges", "method": {"name": "r²SCAN, with Bader's analysis of the density", "program": "our DFT code", "known_error": "In our tests on over 100 crystals, our DFT code's and VASP's mean charges of an element differed by 0.01 e in the median, and by about 0.3 e at most, in perchlorates, where our DFT code's match a calculation with all the electrons."}, "notes": ["Sites are numbered by element in the order of the structure's list, and are given only where an element's atoms differ by 0.05 e or more.", "A Bader charge is not an oxidation state: in a salt it's usually smaller, and in an alloy it also counts how the atoms share the space.", "Our own script averages the atoms' charges, and gives any maximum of the density on a bond between two like atoms of a non-metal or metalloid to those atoms.", "The values leave out spin–orbit coupling."], "caution": "The crystal's structure or ground state is in some doubt; see the notes after the results.", "structure": {"cell": {"a": 7.618, "b": 7.727, "c": 10.667}, "sites": [["Mg", "4c", 0.25, 0.25, 0.25], ["Hg", "4e", 0, 0.25, 0.6524], ["Sn", "4a", 0, 0, 0], ["S", "8h", 0, 0.0296, 0.236], ["S", "8i", 0.2312, 0.25, 0.0048]], "relaxed_in": "r²SCAN", "starting_structure": "a calculated one from the Alexandria database"}, "values": {"mean_charges_e": {"Mg": 1.7, "Hg": 0.63, "Sn": 1.7, "S": -1.01}, "charges_of_unlike_sites_e": {"S1": -1.04, "S2": -0.97}, "mean_basin_volumes_Å3": {"Mg": 5.6, "Hg": 25.0, "Sn": 15.0, "S": 27.8}}, "ground_state": {"method": "r²SCAN", "program": "our DFT code", "energy_above_hull_meV_per_atom": 3, "magnetic_order": "none"}, "notes_on_the_results": {"notes": ["The remaining notes are on the crystal's structure and ground state.", "Without spin–orbit coupling, a narrow gap in r²SCAN of a compound of Sb, Te, Hg or Tl can be too wide as well as too narrow."]}, "run_times": {"this_property": ["Our DFT code, r²SCAN single point with Bader charges (14 atoms, 5×5×5 k-mesh): 33 s on 4 vCPUs (Intel Xeon)."]}}